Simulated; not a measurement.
{"material": "PtSe₂ on SnS", "family": "stacked monolayers of unlike semiconductors", "design": {"first": "SnS", "second": "PtSe2"}, "what": "The band offsets of one monolayer on another. The barrier for an electron is the second sheet's conduction edge less the first's, and for a hole the first's valence edge less the second's. Where a sheet's two faces are of different elements, the one named last faces the other sheet. A polar sheet's free structure may be given either way up. No sheet's stability was tested. Structures are Cartesian, in Å.", "method": "The programs are VASP 6.6.1 (our patched build r9) and our DFT code, both without spin polarisation. Each free sheet is relaxed in r²SCAN+rVV10 in VASP, within its structure type, after a rough relaxation in PBEsol. Its band edges against the vacuum are from HSE06 in VASP, plus a shift by spin–orbit coupling. Its r²SCAN edges, which are given for comparison, are also VASP's, without the coupling. For SnS, the spin–orbit shift is from r²SCAN in VASP. For PtSe₂, the spin–orbit shift is from r²SCAN in VASP. A slightly strained common cell gives the spacing, the binding and the dipole that joining makes, which is added to the offsets. The stack is relaxed in r²SCAN+rVV10 in VASP, with no dipole correction, and then in our DFT code, with a dipole correction, to forces of 0.03 eV/Å. Its binding and dipole are from single points in r²SCAN+rVV10 in our DFT code, with a dipole correction and without spin–orbit coupling. The common cell stands for a twisted or incommensurate stack, on which the spacing and binding depend. The sheets' mixing of states and screening of each other are left out, as are excitons, and an alloy is one ordered cell. The check against measurements used only VASP, with spin–orbit shifts from r²SCAN, so the steps in our DFT code are untested against measurement.", "check_against_measurements": {"summary": "No barrier for electrons was scored against a measurement in this family. Five between dichalcogenides of Mo, W or Pt were missed by 0.07 eV on average (Baranowski 2017, Li 2021, Catanzaro 2023, Zhao 2024, Zhang 2025). The one that was found for another sheet, from MoS₂ into BN, is converted from two measurements for holes that disagree (Xing 2020, Huberich 2026), and the calculation is 1.3 eV under their mean. The barrier for holes failed its check, mostly through doubtful measurements that it missed by up to 2.8 eV, as from WSe₂ into SnS₂ (Zribi 2019). It was 0.4 to 0.5 eV too small into BN from three dichalcogenides (Ulstrup 2019, Sushko 2020, Magorrian 2022), and 0.4 too large from MoSe₂ into PbI₂ (Xiao 2020). From WS₂ into GaS it is 0.97 eV, against 0.58 for stoichiometric GaS and 0.92 for a sulphur-poor film (Lu 2021). The least change below is a guess from those misses. No binding energy was checked.", "properties": {"barrier for electrons": {"bar": "unchecked", "least_change_taken_as_resolved": "0.6 eV"}}, "failed": {"barrier for holes": "an error in a change of 1.12 eV, against a bar of 0.35 and 1.07 for predicting no change, mostly through three doubtful measurements among nine"}}, "caution": "Some of these results are doubtful; see the notes after them.", "first": {"name": "SnS", "formula": "SnS", "structure_type": "puckered, like black phosphorus", "edges_against_the_facing_vacuum_eV": {"r2SCAN": {"valence": -4.925, "conduction": -3.03}, "HSE06": {"valence": -5.128, "conduction": -2.912}, "HSE06_with_spin_orbit_shift": {"valence": -5.123, "conduction": -2.997}}, "edges_in_this_cell's_zone": ["0.56 Å⁻¹ from Γ", "0.66 Å⁻¹ from Γ"], "gap_eV": 2.126, "least_direct_gap_eV": 2.324, "vacuum_rise_from_far_to_facing_side_eV": -0.0, "before_relaxing": {"symbols": ["Sn", "S", "Sn", "S"], "cell": [[4.026, 0.0, 0.0], [0.0, 4.4408, 0.0], [0.0, 0.0, 16.5864]], "positions": [[0.0, 0.177632, 9.5864], [2.013, 2.042768, 9.5864], [2.013, 2.398032, 7.0], [0.0, -0.177632, 7.0]]}, "relaxed": {"symbols": ["Sn", "S", "Sn", "S"], "cell": [[3.966142, 0.0, 0.0], [0.0, 4.347258, 0.0], [0.0, 0.0, 16.953471]], "positions": [[0.0, 0.215361, 9.953471], [1.983071, 1.958268, 9.53263], [1.983071, 2.38899, 7.0], [0.0, 4.131897, 7.420841]]}}, "second": {"name": "PtSe2", "formula": "PtSe2", "structure_type": "octahedra, like CdI₂", "edges_against_the_facing_vacuum_eV": {"r2SCAN": {"valence": -5.928, "conduction": -4.34}, "HSE06": {"valence": -6.099, "conduction": -4.167}, "HSE06_with_spin_orbit_shift": {"valence": -5.895, "conduction": -4.154}}, "edges_in_this_cell's_zone": ["Γ", "0.49 Å⁻¹ from Γ"], "gap_eV": 1.741, "least_direct_gap_eV": 2.075, "vacuum_rise_from_far_to_facing_side_eV": 0.0, "before_relaxing": {"symbols": ["Se", "Pt", "Se"], "cell": [[3.6608, 0.0, 0.0], [-1.8304, 3.170346, 0.0], [0.0, 0.0, 16.888908]], "positions": [[-0.0, 2.113564, 7.0], [0.0, 0.0, 8.444454], [1.8304, 1.056782, 9.888908]]}, "relaxed": {"symbols": ["Se", "Pt", "Se"], "cell": [[3.688999, 0.0, 0.0], [-1.844499, 3.194767, 0.0], [0.0, 0.0, 16.65252]], "positions": [[-0.0, 2.129845, 7.0], [-0.0, 0.0, 8.32626], [1.844499, 1.064922, 9.65252]]}}, "alignment": "type II, with electrons in PtSe₂ and holes in SnS, 1.25 eV apart", "barriers_from_first_into_second_eV": {"electron": -0.88, "hole": 0.494}, "stack": {"principal_strains": [[0.0125, 0.0002], [-0.0002, -0.0121]], "spacing_A": 3.163, "rigid_binding_meV_per_A2": 20.12, "rise_of_second_sheet_by_the_dipole_eV": 0.278, "before_relaxing": {"symbols": ["Sn", "S", "Sn", "S", "Sn", "S", "Sn", "S", "Sn", "S", "Sn", "S", "Sn", "S", "Sn", "S", "Sn", "S", "Sn", "S", "Sn", "S", "Sn", "S", "Sn", "S", "Sn", "S", "Sn", "S", "Sn", "S", "Se", "Pt", "Se", "Se", "Pt", "Se", "Se", "Pt", "Se", "Se", "Pt", "Se", "Se", "Pt", "Se", "Se", "Pt", "Se", "Se", "Pt", "Se", "Se", "Pt", "Se", "Se", "Pt", "Se", "Se", "Pt", "Se", "Se", "Pt", "Se", "Se", "Pt", "Se"], "cell": [[9.658827, 0.0, 0.0], [-2.879293, 14.462468, 0.0], [0.0, 0.0, 23.421991]], "positions": [[1.299943, 12.565101, 9.953471], [2.048958, 10.032505, 9.53263], [2.443488, 9.853389, 7.0], [4.887385, 10.936409, 7.420841], [5.281915, 10.757293, 9.953471], [6.03093, 8.224696, 9.53263], [6.425459, 8.04558, 7.0], [-0.78947, 9.1286, 7.420841], [-0.39494, 8.949484, 9.953471], [0.354074, 6.416888, 9.53263], [0.748604, 6.237772, 7.0], [3.192502, 7.320792, 7.420841], [3.587032, 7.141676, 9.953471], [4.336046, 4.609079, 9.53263], [4.730576, 4.429963, 7.0], [7.174474, 5.512983, 7.420841], [7.569004, 5.333868, 9.953471], [8.318018, 2.801271, 9.53263], [8.712548, 2.622155, 7.0], [1.497619, 3.705175, 7.420841], [1.892148, 3.526059, 9.953471], [2.641163, 0.993462, 9.53263], [3.035692, 0.814346, 7.0], [5.47959, 1.897366, 7.420841], [5.87412, 1.718251, 9.953471], [3.743841, 13.648122, 9.53263], [4.138371, 13.469006, 7.0], [9.461562, 0.089558, 7.420841], [-2.682028, 14.37291, 9.953471], [-1.933014, 11.840313, 9.53263], [-1.538484, 11.661197, 7.0], [0.905414, 12.744217, 7.420841], [2.283382, 11.820321, 16.421991], [0.890257, 13.427262, 15.095731], [0.216956, 11.418587, 13.769471], [5.742932, 10.615116, 16.421991], [4.349807, 12.222057, 15.095731], [3.676506, 10.213381, 13.769471], [-0.456345, 9.40991, 16.421991], [-1.84947, 11.016851, 15.095731], [7.136056, 9.008176, 13.769471], [3.003205, 8.204704, 16.421991], [1.61008, 9.811645, 15.095731], [0.936779, 7.80297, 13.769471], [6.462755, 6.999499, 16.421991], [5.06963, 8.60644, 15.095731], [4.396329, 6.597764, 13.769471], [0.263478, 5.794293, 16.421991], [-1.129647, 7.401234, 15.095731], [7.855879, 5.392559, 13.769471], [3.723028, 4.589087, 16.421991], [2.329903, 6.196028, 15.095731], [1.656603, 4.187353, 13.769471], [7.182578, 3.383882, 16.421991], [5.789454, 4.990823, 15.095731], [5.116153, 2.982147, 13.769471], [0.983302, 2.178676, 16.421991], [-0.409823, 3.785617, 15.095731], [8.575703, 1.776942, 13.769471], [4.442852, 0.97347, 16.421991], [3.049727, 2.580411, 15.095731], [2.376426, 0.571736, 13.769471], [5.023109, 14.230733, 16.421991], [6.509277, 1.375206, 15.095731], [2.956683, 13.828998, 13.769471], [-1.176168, 13.025527, 16.421991], [0.31, 0.17, 15.095731], [6.416233, 12.623792, 13.769471]]}, "relaxed": {"symbols": ["Sn", "S", "Sn", "S", "Sn", "S", "Sn", "S", "Sn", "S", "Sn", "S", "Sn", "S", "Sn", "S", "Sn", "S", "Sn", "S", "Sn", "S", "Sn", "S", "Sn", "S", "Sn", "S", "Sn", "S", "Sn", "S", "Se", "Pt", "Se", "Se", "Pt", "Se", "Se", "Pt", "Se", "Se", "Pt", "Se", "Se", "Pt", "Se", "Se", "Pt", "Se", "Se", "Pt", "Se", "Se", "Pt", "Se", "Se", "Pt", "Se", "Se", "Pt", "Se", "Se", "Pt", "Se", "Se", "Pt", "Se"], "cell": [[9.658827, 0.0, 0.0], [-2.879293, 14.462468, 0.0], [0.0, 0.0, 22.881972]], "positions": [[1.185332, 12.502776, 9.94177], [1.913292, 9.923721, 9.690216], [2.297293, 9.732532, 7.139462], [4.741054, 10.784515, 7.457821], [5.200349, 10.665354, 9.999544], [5.842752, 8.072888, 9.694066], [6.250921, 7.943309, 7.14023], [-0.96137, 8.978422, 7.529047], [-0.496996, 8.818735, 10.071088], [0.139709, 6.231785, 9.697253], [0.542914, 6.134335, 7.137912], [2.990747, 7.177195, 7.483596], [3.387813, 7.016809, 10.034653], [4.099255, 4.447134, 9.670521], [4.506151, 4.31499, 7.111306], [6.950789, 5.376783, 7.392293], [7.317543, 5.191646, 9.93851], [8.104225, 2.651882, 9.574276], [8.520454, 2.488436, 7.031268], [1.278054, 3.571247, 7.385229], [1.671331, 3.341618, 9.919768], [2.492532, 0.830748, 9.503129], [2.902904, 0.669811, 6.975655], [5.290984, 1.765625, 7.414514], [5.710806, 1.54577, 9.949193], [3.649953, 13.494846, 9.552319], [4.031818, 13.32447, 7.020293], [9.311226, -0.049571, 7.39928], [-2.81335, 14.271356, 9.945467], [-2.019307, 11.725514, 9.64458], [-1.654109, 11.521337, 7.10123], [0.772691, 12.593584, 7.39008], [2.415862, 11.958374, 15.805483], [1.031701, 13.544765, 14.446418], [0.35593, 11.509421, 13.147681], [5.861038, 10.751772, 15.820163], [4.485355, 12.339377, 14.454203], [3.797192, 10.311459, 13.155113], [-0.342944, 9.543797, 15.85], [-1.717905, 11.132167, 14.484593], [7.268851, 9.12508, 13.155105], [3.133913, 8.343303, 15.861417], [1.741556, 9.92995, 14.510279], [1.094148, 7.925521, 13.167276], [6.602032, 7.13441, 15.842442], [5.206648, 8.732168, 14.502997], [4.566107, 6.713147, 13.176411], [0.405503, 5.912972, 15.823365], [-0.983634, 7.53244, 14.499695], [8.029208, 5.521772, 13.16874], [3.874842, 4.687727, 15.811622], [2.486679, 6.324202, 14.508051], [1.831465, 4.34258, 13.14116], [7.347816, 3.478155, 15.803355], [5.953768, 5.108983, 14.499695], [5.296689, 3.12861, 13.115671], [1.146475, 2.285526, 15.784579], [-0.244619, 3.900619, 14.469515], [8.747622, 1.898571, 13.10467], [4.58697, 1.094291, 15.768615], [3.209146, 2.699763, 14.437257], [2.528524, 0.684172, 13.097828], [5.158908, 14.352354, 15.776906], [6.663652, 1.495602, 14.436164], [3.103467, 13.943101, 13.101999], [-1.038946, 13.152375, 15.794862], [0.458582, 0.287177, 14.445911], [6.566788, 12.727375, 13.122299]]}}, "notes_on_the_results": {"warnings": ["One barrier is too near zero for this method to settle the type of alignment."]}, "run_times": ["relaxation in r²SCAN+rVV10, in our DFT code (68 atoms): 202 s on 16 vCPUs (AMD EPYC).", "single point in r²SCAN+rVV10, in our DFT code (68 atoms): 55 s on 16 vCPUs (AMD EPYC).", "single point in r²SCAN+rVV10, in our DFT code, 2 runs (32 to 36 atoms): 59 to 103 s each on 8 vCPUs (Intel Xeon)."]}